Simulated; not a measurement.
{"series": "Ge on Mg's site in MgO, at each charge, as a scatterer of heat", "what_changes": "the charge", "about": "These values are gathered from the members' own records, and the series may have further members that aren't given here. A pair of members is compared in the methods that have both. The methods disagree on it if two put it in opposite orders, each by more than any stated margin, and it's otherwise too close to tell if one is within that margin. Signs are counted likewise. A percentage is null where the mean size is within the margin. Agreement between methods doesn't show that they're right.", "quantities": [{"quantity": "the thermal resistivity that 1e20 defects per cm³ add at 300 K, in m K/kW", "methods_and_checks": ["Each value is from VASP's force constants in that method, our T-matrix for one defect, and phono3py's Boltzmann equation, with our own sum over the three lowest branches. HSE06 and PBEsol take part of their force constants from r²SCAN, so the three aren't independent. Scattering by free carriers is left out, and for dopants that give them the measured added resistivity is typically four times r²SCAN's. For other impurities r²SCAN's is typically off by a factor of 1.6, either way. Both missed our pass mark of 1.5. Defects nearly always lower the conductivity, so the tally of signs says little here."], "members": [{"member": "a charge of +2", "r²SCAN": 5.71, "HSE06": 5.63, "PBEsol": 6.05}, {"member": "a charge of 0", "r²SCAN": 6.55, "HSE06": 6.32, "PBEsol": 6.57}], "agreement": {"all methods": {"on_each_member's_sign": {"agree": 2, "disagree": 0}, "on_each_pair's_order": {"agree": 1, "disagree": 0}}, "HSE06 against r²SCAN": {"on_each_member's_sign": {"agree": 2, "disagree": 0}, "on_each_pair's_order": {"agree": 1, "disagree": 0}, "mean_difference": -0.155, "mean_absolute_difference_as_percent_of_the_mean_size": 2.5, "mean_absolute_difference_in_changes_between_members_as_percent_of_their_mean_size": 17.9}, "PBEsol against r²SCAN": {"on_each_member's_sign": {"agree": 2, "disagree": 0}, "on_each_pair's_order": {"agree": 1, "disagree": 0}, "mean_difference": 0.18, "mean_absolute_difference_as_percent_of_the_mean_size": 2.9, "mean_absolute_difference_in_changes_between_members_as_percent_of_their_mean_size": 38.1}}}, {"quantity": "the fall in the conductivity, as a mean over directions, at 300 K with 1e20 defects per cm³, in per cent", "methods_and_checks": ["Each value is from VASP's force constants in that method, our T-matrix for one defect, and phono3py's Boltzmann equation, with our own sum over the three lowest branches. HSE06 and PBEsol take part of their force constants from r²SCAN, so the three aren't independent. Scattering by free carriers is left out, and for dopants that give them the measured added resistivity is typically four times r²SCAN's. For other impurities r²SCAN's is typically off by a factor of 1.6, either way. Both missed our pass mark of 1.5. Defects nearly always lower the conductivity, so the tally of signs says little here."], "members": [{"member": "a charge of +2", "r²SCAN": 22.3, "HSE06": 22.4, "PBEsol": 23.4}, {"member": "a charge of 0", "r²SCAN": 24.8, "HSE06": 24.5, "PBEsol": 24.9}], "agreement": {"margin": 1.0, "all methods": {"on_each_member's_sign": {"agree": 2, "disagree": 0}, "on_each_pair's_order": {"agree": 1, "disagree": 0}}, "HSE06 against r²SCAN": {"on_each_member's_sign": {"agree": 2, "disagree": 0}, "on_each_pair's_order": {"agree": 1, "disagree": 0}, "mean_difference": -0.1, "mean_absolute_difference_as_percent_of_the_mean_size": 0.8, "mean_absolute_difference_in_changes_between_members_as_percent_of_their_mean_size": 16.0}, "PBEsol against r²SCAN": {"on_each_member's_sign": {"agree": 2, "disagree": 0}, "on_each_pair's_order": {"agree": 1, "disagree": 0}, "mean_difference": 0.6, "mean_absolute_difference_as_percent_of_the_mean_size": 2.5, "mean_absolute_difference_in_changes_between_members_as_percent_of_their_mean_size": 40.0}}}, {"quantity": "the guest's mean stiffness against being moved alone, as a change in per cent from that of the atom that it replaces", "methods_and_checks": ["Each value is from VASP's force constants in that method, our T-matrix for one defect, and phono3py's Boltzmann equation, with our own sum over the three lowest branches. HSE06 and PBEsol take part of their force constants from r²SCAN, so the three aren't independent. Scattering by free carriers is left out, and for dopants that give them the measured added resistivity is typically four times r²SCAN's. For other impurities r²SCAN's is typically off by a factor of 1.6, either way. Both missed our pass mark of 1.5."], "members": [{"member": "a charge of +2", "r²SCAN": 123.0, "HSE06": 124.0, "PBEsol": 117.0}, {"member": "a charge of 0", "r²SCAN": -12.0, "HSE06": -9.0, "PBEsol": -5.0}], "agreement": {"margin": 2.0, "all methods": {"on_each_member's_sign": {"agree": 2, "disagree": 0}, "on_each_pair's_order": {"agree": 1, "disagree": 0}}, "HSE06 against r²SCAN": {"on_each_member's_sign": {"agree": 2, "disagree": 0}, "on_each_pair's_order": {"agree": 1, "disagree": 0}, "mean_difference": 2.0, "mean_absolute_difference_as_percent_of_the_mean_size": 3.0, "mean_absolute_difference_in_changes_between_members_as_percent_of_their_mean_size": 1.5}, "PBEsol against r²SCAN": {"on_each_member's_sign": {"agree": 2, "disagree": 0}, "on_each_pair's_order": {"agree": 1, "disagree": 0}, "mean_difference": 0.5, "mean_absolute_difference_as_percent_of_the_mean_size": 9.6, "mean_absolute_difference_in_changes_between_members_as_percent_of_their_mean_size": 9.6}}}]}